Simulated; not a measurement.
{"formula": "La2SnTe", "space_group": "R-3m", "property": "relaxed structure and formation energy", "method": {"name": "r²SCAN+rVV10", "program": "dft"}, "notes": ["A learned potential took the relaxation's first steps, and DFT finished it. No distortion of lower symmetry was looked for, except any that an order of spins or orbitals brings, so the crystal may be unstable against one.", "The values with spin–orbit coupling rest on a further run, with no atom moved. All the others leave it out.", "The hull is built from a list of measured and predicted phases of these elements, in the same method. Most of those were relaxed by a learned potential and then loosely by DFT, which in a few left the potential's cell as it was.", "The states at the Fermi level are averaged over about 0.1 eV.", "The formation energy is relative to double hcp La, grey Sn and trigonal Te."], "structure": {"cell": {"a": 4.625, "c": 22.687}, "sites": [["La", "6c", 0, 0, 0.2538], ["Sn", "3a", 0, 0, 0], ["Te", "3b", 0, 0, 0.5]], "relaxed_in": "r²SCAN+rVV10", "before_relaxation": {"source": "a calculated one from the Alexandria database", "space_group": "R-3m", "cell": {"a": 4.633, "c": 22.699}, "sites": [["La", "6c", 0, 0, 0.2531], ["Sn", "3a", 0, 0, 0], ["Te", "3b", 0, 0, 0.5]]}}, "values": {"formation_energy_eV_per_atom": -1.419, "energy_above_hull_meV_per_atom": 21, "cohesive_energy_eV_per_atom": 5.03, "band_gap_eV": 0.0, "states_at_fermi_level_per_eV_per_atom": 0.17, "unenhanced_sommerfeld_coefficient_mJ_per_K2_per_mol_of_atoms": 0.39, "density_g_per_cm3": 6.21, "volume_Å3_per_atom": 35.02, "magnetic_order": "none", "formation_energy_with_spin_orbit_eV_per_atom": -1.421, "band_gap_with_spin_orbit_eV": 0.0, "states_at_fermi_level_with_spin_orbit_per_eV_per_atom": 0.17, "dimensions_of_bonding": 3, "is_polar": false, "nearest_neighbours_Å": {"La–Sn": 3.22, "La–Te": 3.32}, "neighbours": {"La": "3 Sn at 3.22 Å and 3 Te at 3.32 Å", "Sn": "6 La at 3.22 Å [octahedron]", "Te": "6 La at 3.32 Å [TeLa₆ octahedron]"}, "lowest_mixture_of_other_formulas": [{"formula": "La3SnTe2", "space_group": "C2/c", "share_of_atoms": 0.75, "formation_energy_eV_per_atom": -1.605, "structure_is_from": "Alexandria"}, {"formula": "LaSn", "space_group": "Cmcm", "share_of_atoms": 0.25, "formation_energy_eV_per_atom": -0.943, "structure_is_from": "the Materials Project"}], "energy_above_that_mixture_meV_per_atom": 21}, "notes_on_the_results": {"notes": ["Through its 3 Te, La shares edges with 3 La, and corners with 9 La (La–Te–La 88 to 180°). That count leaves out Sn.", "Another structure of this formula, one from Alexandria in space group C2/c, lies 9 meV per atom below the crystal. That structure has a formation energy of −1.429 eV per atom and 34.9 Å³ per atom, and is listed with 16 atoms in its primitive cell. On its own mesh of k-points, that structure's gap is zero in r²SCAN+rVV10.", "No lower state came from starting with parallel spins.", "It has no gap, as the valence and conduction bands overlap, by at least 0.32 eV.", "With spin–orbit coupling it has no gap, as the valence and conduction bands overlap by at least 0.39 eV. Without it there is none, as they overlap by at least 0.32 eV. The two overlaps come from different k-points, so a change in them needn't all be the coupling's."], "on_the_method": {"known_error": "On compounds with a large volume per atom in our tests, it missed measured formation enthalpies by 0.06 eV per atom and volumes by 1.7% on average. Its competing phases and elements may have used any of our builds. Put on one zero, their energies agreed within 0.13 meV per atom in nine of ten, but about one magnetic run in fifty ended in another state."}}, "run_times": {"relaxation_and_ground_state": ["The learned potential PET-MAD, first guess at the structure, which DFT may not use (4 atoms): 11 s on 4 vCPUs (AMD EPYC).", "r²SCAN+rVV10 single point, 4 runs (4 atoms): from 6 s (256 k-points, light settings) to 10 s (256 k-points, spin-polarised, light settings) on 4 vCPUs (AMD EPYC), summing to 31 s.", "r²SCAN+rVV10 relaxation (4 atoms, 256 k-points, 5 steps): 10 s on 4 vCPUs (AMD EPYC).", "r²SCAN+rVV10 relaxation (4 atoms, 1,728 k-points, 4 steps): 15 s on 16 vCPUs (AMD EPYC).", "r²SCAN+rVV10 single point with band energies, 3 runs (4 atoms, 392 k-points): from 8 s (bands at 11 k-points) to 14 s (bands at 154 k-points) on 4 vCPUs (AMD EPYC), summing to 32 s.", "r²SCAN+rVV10 single point with band energies (4 atoms, 392 k-points, bands at 523 k-points): 8 s on 16 vCPUs (AMD EPYC).", "r²SCAN+rVV10 single point with density of states (4 atoms, 1,323 k-points): 9 s on 16 vCPUs (AMD EPYC).", "r²SCAN+rVV10+SOC single point with density of states (4 atoms, 1,323 k-points): 21 s on 16 vCPUs (AMD EPYC).", "r²SCAN+rVV10+SOC single point with band energies (4 atoms, 1,323 k-points, bands at 11 k-points): 24 s on 16 vCPUs (Intel Xeon).", "Together these used 26 vCPU-minutes."]}}